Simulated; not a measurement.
{"formula": "SrLaGa3O7", "space_group": "Cmm2", "property": "refractive index and optical absorption", "method": {"name": "r²SCAN by independent particles, moved to HSE06's gap, without excitons, local fields, phonons or spin–orbit coupling", "program": "dft", "known_error": "In our tests on 54 crystals with direct gaps over 1.2 eV, it missed the refractive index measured below the gap by 3% on average, while Abbe numbers were about a quarter too high, and absorption near the edge was often only half the measured."}, "notes": ["r²SCAN misplaces the f levels of La, so the transitions from or to them are unreliable.", "The remaining notes are on the crystal's structure and ground state.", "The gap in r²SCAN is typically 20 to 30% too narrow, by our tests."], "structure": {"cell": {"a": 11.395, "b": 11.372, "c": 5.336}, "sites": [["Sr", "4e", 0, 0.1616, 0], ["La", "4d", 0.3364, 0, 0.0173], ["Ga", "4c", 0.25, 0.25, 0.51], ["Ga", "4d", 0.144, 0, 0.4751], ["Ga", "4e", 0, 0.3565, 0.5426], ["O", "2a", 0, 0, 0.3273], ["O", "2b", 0, 0.5, 0.7067], ["O", "4d", 0.1485, 0, 0.8119], ["O", "4e", 0, 0.3683, 0.205], ["O", "8f", 0.1264, 0.2918, 0.7114], ["O", "8f", 0.2158, 0.1241, 0.305]], "relaxed_in": "r²SCAN", "starting_structure": "a calculated one from the Alexandria database"}, "values": {"refractive_index_at_long_wavelengths": 1.8, "electronic_permittivity": 3.25, "refractive_index_at_589_nm": 1.83, "refractive_index_at_589_nm_by_polarisation": {"along a": 1.84, "along b": 1.8, "along c": 1.85}, "birefringence_at_long_wavelengths": 0.042, "birefringence_at_589_nm": 0.044, "abbe_number": 43, "onset_of_direct_absorption_at_1_per_μm_eV": 5.1, "onset_above_band_gap_eV": 0.05, "onset_of_direct_absorption_at_10_per_μm_eV": 5.89, "direct_absorption_at_589_nm_per_μm": 0, "efficiency_of_an_ideal_solar_cell_0.5_μm_thick_by_direct_absorption_percent": 0.0}, "measured": ["Measured on SrLaGa3O7 (melilite, P-421m): refractive index 1.82 (single crystal, at 633 nm, Pr-doped)."], "ground_state": {"method": "r²SCAN", "program": "dft", "energy_above_hull_meV_per_atom": 0, "magnetic_order": "none"}, "notes_on_the_results": {"notes": ["Every transition is moved up by 1.06 eV, which makes the least direct gap 5.04 eV, as in HSE06. That is also its band gap.", "The transition across r²SCAN's least direct gap, at Γ, is allowed: its Kane energy 2|p|²/m is 2.05 eV, as a mean over polarisations (6.2 along a, 0.00 along b and 0.00 along c). Another strong transition lies only 0.06 eV higher, and isn't counted.", "Some polarisation reaches 1 per μm at 5.05 eV, and at 5.39 eV all of them do, a spread of 0.34 eV. By axis, it is first reached at 5.05 eV along a, 5.11 eV along b and 5.39 eV along c.", "Up to 12 eV, the mean ε₂, smoothed, has a peak of 3.6 at 9.0 eV.", "The onsets share the error of HSE06's gap. In our tests on crystals other than halides to which it gave 4 to 6 eV, HSE06 missed 14 measured band gaps by 0.4 eV on average, nearly always too narrow, and 28 edges of absorption by as much, either way."]}, "run_times": {"this_property": ["HSE06 single point with band energies (24 atoms, 16 k-points, bands at 1 k-point): 31 s on 16 vCPUs (AMD EPYC).", "r²SCAN single point with independent-particle optics, 2 runs (24 atoms, 48 k-points): 60 s (1 k-point for the optics, 76 empty bands) and 18 min (108 empty bands) on 4 vCPUs (AMD EPYC).", "Together these used 86 vCPU-minutes."]}}